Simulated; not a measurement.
{"formula": "Cs3Cu2HgCl9", "space_group": "P-3m1", "property": "orbital make-up of the electronic states", "method": {"name": "r²SCAN+U+rVV10 (U = 3 eV on Cu), with Löwdin's projections of the states", "program": "our DFT code", "known_error": "In our tests on eleven compounds of Cr to Ni, VASP's U, which acts on other orbitals than our DFT code's, gave the d states 1 to 9 points more of the valence edge, in one made the lowest empty state another band's, and moved the d states' centre up by up to 0.4 eV and the anion's p down by up to 0.6 in the five where those were compared, while another choice of orbitals often changes a share by 10 to 60% of itself."}, "notes": ["Our DFT code projects the states on free atoms' orbitals, made orthogonal by Löwdin's method, and our own script averages over energy, so counts and shares are approximate.", "A shell's centre is the mean energy of the middle 80% of its filled states, over all its element's atoms, and its marks are the means around their 10% and 90% points. Its count includes its share of the bonds, so a formally empty shell has one too.", "Energies are from the Fermi level, and states are counted down to −12 eV, or −17 for Cs 5p, Hg 5d and Cl 3p. A shell may have gaps between its marks, so its centre is a mean and needn't be a level. Weight in a distant band can pull a mark far out, and the centre too.", "The U lowers the filled states of the shell that it acts on and raises the empty ones, so these figures depend on its size.", "Densities of states are of both spins, and are converged to about 5%, except beside narrow peaks and in dips. Those at the Fermi level are averaged over about 0.1 eV, so beside a steep edge they take in its tail.", "The empty d shell of Cs isn't projected on, though those of Ca, Sr and Ba are. So the other atoms' figures take in part of that weight, and can read up to about a fifth higher than they would beside one of those three.", "The rest of the states lies in shells that aren't named, such as most elements' outer s, or in no orbital, as between the atoms. Most metals' empty p shells aren't projected on, so their neighbours' counts and shares take in part of that weight.", "These states are calculated without spin–orbit coupling, which would split Cs 5p and Hg 5d.", "The remaining notes are on the crystal's structure and ground state.", "r²SCAN+U+rVV10 can choose the wrong magnetic order, or give one to a crystal that really has none."], "caution": "The crystal's structure or ground state is in some doubt; see the notes after the results.", "values": {"filled_shells": {"Cs 5p": {"electrons_per_atom": 6.0, "centre_eV": -6.34, "lower_mark_eV": -6.6, "upper_mark_eV": -5.4}, "Cu 3d": {"electrons_per_atom": 9.5, "centre_eV": -2.81, "lower_mark_eV": -3.9, "upper_mark_eV": -1.2}, "Hg 5d": {"electrons_per_atom": 9.9, "centre_eV": -6.13, "lower_mark_eV": -6.6, "upper_mark_eV": -4.4}, "Cl 3p": {"electrons_per_atom": 5.6, "centre_eV": -2.06, "lower_mark_eV": -4.6, "upper_mark_eV": -0.9}}, "states_at_the_fermi_level_per_eV_per_atom": 0.25, "mean_states_per_eV_per_atom_in_ranges_from_the_fermi_level": {"−1.5 to 0 eV": 0.96, "−0.3 to 0 eV": 0.29, "0 to 0.3 eV": 0.23, "0 to 1.5 eV": 0.089}, "shares_at_the_fermi_level_percent": {"Cl 3p": 62, "Cu 3d": 32, "Hg 5d": 3, "the rest": 3}, "states_at_the_fermi_level_per_eV_per_atom_of_its_element": {"Cu 3d": 0.59, "Hg 5d": 0.12, "Cl 3p": 0.26}}, "structure": {"cell": {"a": 7.087, "c": 8.695}, "sites": [["Cs", "1a", 0, 0, 0], ["Cs", "2d", "1/3", "2/3", 0.333], ["Cu", "2d", "1/3", "2/3", 0.8459], ["Hg", "1b", 0, 0, 0.5], ["Cl", "3e", 0.5, 0, 0], ["Cl", "6i", 0.1736, 0.8264, 0.6779]], "relaxed_in": "r²SCAN+U+rVV10 (U = 3 eV on Cu)", "starting_structure": "a calculated one from the Alexandria database"}, "ground_state": {"method": "r²SCAN+U+rVV10", "program": "our DFT code", "energy_above_hull_meV_per_atom": 53, "magnetic_order": "ferromagnetic", "kind_of_order_is_decided_in_this_method": false}, "notes_on_the_results": {"notes": ["Within 1.5 eV of the Fermi level the density of states, per eV and atom and averaged over about 0.1 eV, is highest (2.46) at the lower end of that range. Unaveraged, it is under 0.002, as in a gap or a very light band, from about +0.78 to +1.58 eV.", "The remaining notes are on the crystal's structure and ground state.", "The magnetic order is undecided, since the lowest states are too close to rank with confidence.", "The electrons with a U may settle in several states, and this is the lowest that a search found in this cell.", "The ground state's Fermi level lies about 0.7 eV below a gap of about 0.8 eV, with 2 holes between them for every 15 atoms.", "The crystal comes out as a metal with its U, which suits insulators: a U favours moments, and an order of charges or orbitals that would open a gap can be missed."]}, "run_times": {"this_property": ["Our DFT code, r²SCAN+U+rVV10 single point with density of states, 2 runs (15 atoms, 968-point k-mesh for the density of states, spin-polarised): 2.0 min (486 k-points) and 2.3 min (144 k-points) on 16 vCPUs (Intel Xeon)."]}}